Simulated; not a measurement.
{"film": "amorphous In–Zn oxide (In:Zn = 5:1)", "defect": "one added H", "method": "Plane-wave PAW DFT in VASP 6.6.1, with the potentials In_d, Ga_d_GW, Zn, O and H, at 450 eV, in a periodic amorphous cell of about 72 metal atoms, made self-consistent at the one k-point (¼, ¼, ¼). Each run begins with a rough one in PBEsol, which in a charged cell gives a BRMIX warning, as it starts from neutral atoms. Every run is a single point at a structure that r²SCAN relaxed in our DFT code, in a cell that a learned potential had quenched. A defect's structure is a minimum from a search about one site. It needn't be the lowest there, nor its charge the stable one. The cell has one defect for about 100 O, and a uniform background cancels any charge. Its O are matched to the perfect film's by the least movement, which also names any vacant site, and a distance from the defect is from the nearest of that site and its H. The O K edge is the absorption of X-rays by one O's 1s electron, in the dipole approximation, as the mean of three polarisations. The cell is made self-consistent, without spin, with a whole 1s electron or half of one taken from that O and from the cell, in the meta-GGA r²SCAN or LAK. With that density held, the empty levels are found at four special k-points. A line's energy is its level, plus the cost in total energy of the whole hole in the same functional, plus one constant for each method, which puts crystalline ZnO's highest peak at 537.6 eV, the median of seven published spectra, which span 1.1 eV. Lines are Gaussians, 1 eV wide at half height, and there are no vibrations or excitations of a second electron. Everything is for 528 to 548 eV. The edge is where the cross-section first reaches 0.25 Mb, the mean energy is weighted by it, and a peak is a maximum that stands out by 3% of the highest. An initial-state shift is the depth of r²SCAN's 1s level with no hole, less the mean in the perfect cell. For that, the levels of the half of the atoms that lie furthest from the defect are aligned with the perfect cell's. The O is the hydroxyl's, or at a vacancy the one within 4 Å whose level the vacancy changes most, up or down. It's compared with the O at the same site of the perfect film. A film's spectrum would be the mean over all its O. The initial-state shifts aren't corrected for the charged defect's periodic images or background. In, Ga and Zn count as bonded to O within 2.65, 2.35 and 2.5 Å, and to H within 2.45, 2.2 and 2.25, and H to O within 1.3.", "film's_making": "The film is modelled by 7 cubic, periodic and stoichiometric cells of 174 atoms, with no surface and no hydrogen of their own. A learned potential cooled each from a melt, at 30 K/ps from 1,900 to 700 K, at no pressure. Most compositions were cooled more slowly, but those like this one then tend to crystallise. 1 more of this film's cells was dropped for beginning to crystallise. r²SCAN relaxed the cells to zero pressure, though a cube keeps a shear stress of about 1 GPa, and aged them: it put a vacancy (neutral, and +2) or a proton at each O, or a hydride beside each metal atom, relaxed, undid that and relaxed again, and kept any form that was over 0.04 eV lower with no O–O or metal–metal bond. A wider search can still find lower ones. A sputtered or ALD film isn't made so, and its structure may differ.", "known_errors": "At three sites in r²SCAN with a whole hole, a 3×3×3 mesh in place of the four k-points changed the cross-section by 1% on average, and moved the edge and peaks by at most 0.1 eV, though a faint peak can come or go. No larger cell was tried, and no second code has repeated a spectrum.", "lab_check": "Six measured peaks of crystalline β-Ga₂O₃, In₂O₃ and Mg(OH)₂ were compared with our nearest ones. On the scale that we had fixed beforehand, from the highest peaks of ZnO and MgO, r²SCAN's with a whole hole were 1.0 eV off on average, or 30% of the peaks' spacing, which misses our bar of 15%. That matched different peaks of MgO, so after seeing the spectra we set the scale here on ZnO alone. On it the miss is 0.5 eV (15%) with a whole hole in either functional, which is no fresh test. Half a hole does as well on the oxides, but gives no separate first peak in the hydroxide. The heights weren't checked, and we found no measured spectrum of a film like these or of a defect.", "series": "O K edges: added H atoms in amorphous In–Zn oxide (In:Zn = 5:1)", "cell": {"name": "cell 6, site 133", "atoms_with_no_defect": "In60 Zn12 O102", "side_Å": 13.24, "film's_density_g/cm³": 6.63}, "charge": "+1", "hydrogen_is": "a hydroxyl", "atoms_within_4_Å_of_the_defect_or_described_below,_by_their_numbers_in_this_cell,_xyz_in_Å": "H 174: 0.00 0.00 0.00; O 155: 0.45 0.78 0.39; O 118: 0.20 -1.79 -0.64; In 41: 1.94 0.72 -1.30; In 24: 0.38 0.11 2.52; O 73: -2.12 1.31 -0.68; O 147: 0.24 0.60 -2.53; O 134: -0.98 -1.41 2.10; Zn 63: -2.61 0.05 0.96; In 45: -0.60 2.71 -0.20; In 16: -1.72 -0.30 -2.20; O 133: -2.55 -1.37 -0.45; In 40: -1.25 -2.78 0.62; In 44: 2.04 -2.41 0.38; O 105: 2.93 -1.06 -0.99; O 145: -1.96 1.01 2.57; O 136: 2.24 -1.18 2.31; O 97: 1.15 3.36 -1.11; O 140: 3.21 1.94 0.17; O 78: 1.31 1.86 3.01; In 46: 0.51 -2.97 -2.31", "O": "atom 155", "is": "a hydroxyl's O", "neighbours_(and_how_many_O_each_metal_has)": "In at 2.23 Å (6 O), In at 2.26 Å (5 O), In at 2.28 Å (5 O); H at 0.984 Å", "from_the_defect_Å": 0.98, "in_the_perfect_film": "In at 2.09 Å (5 O), In at 2.10 Å (6 O), In at 2.13 Å (5 O)", "moved_from_there_Å": 0.35, "initial-state_shift_in_r²SCAN_eV": 1.27, "of_which_the_change_from_the_perfect_film_eV": 1.68, "absorption_in_the_perfect_film": {"cross-section_in_Mb_at_every_0.5_eV_from_528_eV": {"r²SCAN, whole hole": "0.00 0.00 0.00 0.01 0.03 0.08 0.18 0.31 0.56 0.89 1.05 0.93 0.76 0.66 0.53 0.45 0.46 0.56 0.66 0.64 0.62 0.65 0.63 0.63 0.69 0.64 0.53 0.43 0.36 0.35 0.36 0.36 0.36 0.37 0.34 0.30 0.29 0.29 0.31 0.31 0.32", "r²SCAN, half a hole": "0.00 0.00 0.01 0.03 0.08 0.15 0.23 0.36 0.57 0.82 0.96 1.02 1.01 0.83 0.60 0.52 0.60 0.72 0.73 0.71 0.76 0.75 0.74 0.81 0.85 0.78 0.67 0.53 0.47 0.45 0.44 0.44 0.46 0.42 0.36 0.33 0.33 0.34 0.35 0.35 0.36", "LAK, whole hole": "0.00 0.00 0.00 0.01 0.03 0.09 0.19 0.32 0.56 0.87 1.01 0.92 0.77 0.65 0.54 0.45 0.45 0.55 0.64 0.61 0.59 0.61 0.60 0.60 0.65 0.62 0.51 0.42 0.36 0.35 0.36 0.36 0.36 0.36 0.32 0.29 0.29 0.29 0.31 0.31 0.32"}, "peaks_in_eV_(and_Mb)": {"r²SCAN, whole hole": "533.0 (1.05), 537.1 (0.66), 540.1 (0.69)", "r²SCAN, half a hole": "533.7 (1.03), 536.7 (0.74), 539.9 (0.85)", "LAK, whole hole": "533.0 (1.01), 537.1 (0.64), 540.1 (0.65)"}, "edge_eV": {"r²SCAN, whole hole": 531.3, "r²SCAN, half a hole": 531.1, "LAK, whole hole": 531.27}, "mean_energy_eV": {"r²SCAN, whole hole": 538.2, "r²SCAN, half a hole": 538.29, "LAK, whole hole": 538.18}}, "absorption_with_the_defect": {"cross-section_in_Mb_at_every_0.5_eV_from_528_eV": {"r²SCAN, whole hole": "0.00 0.00 0.00 0.00 0.00 0.00 0.00 0.00 0.01 0.05 0.13 0.26 0.46 0.77 1.03 1.16 1.33 1.27 0.94 0.70 0.69 0.76 0.82 0.83 0.85 0.89 0.75 0.62 0.59 0.54 0.44 0.38 0.36 0.32 0.33 0.33 0.31 0.32 0.33 0.32 0.31", "r²SCAN, half a hole": "0.00 0.00 0.00 0.00 0.00 0.00 0.00 0.01 0.04 0.10 0.17 0.27 0.43 0.66 0.82 0.89 0.96 1.02 0.91 0.78 0.84 0.94 0.94 0.93 1.09 1.13 0.99 0.92 0.88 0.74 0.62 0.54 0.47 0.47 0.45 0.41 0.41 0.40 0.38 0.36 0.34", "LAK, whole hole": "0.00 0.00 0.00 0.00 0.00 0.00 0.00 0.00 0.01 0.04 0.11 0.23 0.40 0.69 1.00 1.21 1.42 1.35 1.00 0.71 0.65 0.70 0.77 0.80 0.79 0.84 0.76 0.62 0.57 0.54 0.45 0.38 0.36 0.33 0.32 0.33 0.32 0.32 0.32 0.31 0.31"}, "peaks_in_eV_(and_Mb)": {"r²SCAN, whole hole": "536.2 (1.35), 540.4 (0.90)", "r²SCAN, half a hole": "536.5 (1.02), 538.7 (0.96), 540.3 (1.14)", "LAK, whole hole": "536.2 (1.44), 540.5 (0.84)"}, "edge_eV": {"r²SCAN, whole hole": 533.46, "r²SCAN, half a hole": 533.43, "LAK, whole hole": 533.58}, "mean_energy_eV": {"r²SCAN, whole hole": 539.22, "r²SCAN, half a hole": 539.79, "LAK, whole hole": 539.23}}, "change_from_the_perfect_film_eV": {"edge": {"r²SCAN, whole hole": 2.17, "r²SCAN, half a hole": 2.33, "LAK, whole hole": 2.31}, "mean energy": {"r²SCAN, whole hole": 1.02, "r²SCAN, half a hole": 1.5, "LAK, whole hole": 1.06}}, "run_times": ["r²SCAN ground state, with core levels and field gradients, in VASP, 2 runs (174 to 175 atoms): 580 to 717 s each on 16 vCPUs (AMD EPYC).", "r²SCAN single point with a core hole, and its absorption at that density, in VASP, 2 runs (174 to 175 atoms): 2,208 to 2,502 s each on 16 vCPUs (AMD EPYC, Intel Xeon).", "r²SCAN single point with half a core hole, and its absorption at that density, in VASP, 2 runs (174 to 175 atoms): 1,429 to 1,607 s each on 16 vCPUs (AMD EPYC, Intel Xeon).", "LAK single point with a core hole, and its absorption at that density, in VASP, 2 runs (174 to 175 atoms): 2,256 to 2,325 s each on 16 vCPUs (AMD EPYC).", "LAK ground state, with core levels and field gradients, in VASP, 2 runs (174 to 175 atoms): 799 to 874 s each on 16 vCPUs (AMD EPYC, Intel Xeon)."]}